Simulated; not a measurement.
{"formula": "Ba2AlMoO6", "space_group": "I4/mmm", "property": "band gap and magnetic moments under pressure", "method": {"name": "r²SCAN+U (U = 2.7 eV on Mo), from cells of slightly less and more volume with the shape and atoms relaxed, at 0 K", "program": "dft", "known_error": "In our tests of r²SCAN on nine mostly stiff crystals without moments, the gap's dE/d ln V was on average 1.0 eV from the measured one and its dE/dP 7 meV per GPa, though a soft crystal's error per GPa can be many times that, and those tests say nothing of a magnet's slopes."}, "notes": ["The remaining notes are on the crystal's structure and ground state.", "The gap in r²SCAN+U may be too narrow, but a U on Mo or W can also open a gap in a crystal that is really a metal.", "r²SCAN+U can choose the wrong magnetic order, or give one to a crystal that really has none.", "A U can give moments to a compound with one d electron that really has none, as it does the metal SrVO₃, and VO₂, whose ions really pair."], "structure": {"cell": {"a": 5.653, "c": 7.846}, "sites": [["Ba", "4d", 0, 0.5, 0.25], ["Al", "2a", 0, 0, 0], ["Mo", "2b", 0, 0, 0.5], ["O", "4e", 0, 0, 0.2555], ["O", "8h", 0.2443, 0.2443, 0]], "relaxed_in": "r²SCAN+U (U = 2.7 eV on Mo)", "starting_structure": "a calculated one from the Alexandria database"}, "values": {"gap_slope_with_pressure_meV_per_GPa": -10.5, "gap_slope_with_log_volume_eV": 1.8, "least_direct_gap_slope_with_log_volume_eV": 1.8, "log_moment_slope_with_log_volume": 0.39, "hydrostatic_bulk_modulus_GPa": 171}, "ground_state": {"method": "r²SCAN+U", "program": "dft", "energy_above_hull_meV_per_atom": 59, "band_gap_eV": 0.86, "magnetic_order": "antiferromagnetic"}, "notes_on_the_results": {"notes": ["With 2% less and more volume (steps of 0.02 in ln V), and the shape and atoms relaxed, in the same magnetic order, the pressure changes by +3.60 and −3.26 GPa, which is a bulk modulus of 171 GPa. Each 1% of volume changes a by 0.31% and c by 0.38%.", "The r²SCAN+U gap changes by −35 meV when squeezed and by +37 meV when stretched, so dE/d ln V is 1.80 eV and dE/dP is −10.5 meV per GPa.", "The gap stays direct, so the least direct gap has nearly the same slope.", "The integral of the spin density's size, which is 0.12 μB per atom, changes by −0.78% when squeezed and by +0.80% when stretched, so d ln m/d ln V is 0.39."]}, "run_times": {"this_property": ["r²SCAN+U relaxation in a fixed cell, 8 runs (20 atoms, 150 k-points, spin-polarised): from 14 s (1 step) to 27 s (5 steps) on 16 vCPUs (AMD EPYC), summing to 2.7 min.", "r²SCAN+U single point with band energies, 3 runs (20 atoms, 150 k-points, bands at 42 k-points, spin-polarised): 18 to 19 s each on 16 vCPUs (AMD EPYC), summing to 56 s.", "Together these used 58 vCPU-minutes."]}}